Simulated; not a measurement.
{"formula": "BaSrGa", "space_group": "I4mm", "property": "orbital make-up of the electronic states", "method": {"name": "r²SCAN+rVV10, with Löwdin's projections of the states", "program": "our DFT code", "known_error": "In our tests on 61 crystals, our DFT code and VASP agreed within 0.05 eV on a centre and 1 point on a share nine times in ten, but another choice of orbitals often changes a share by 10 to 60% of itself, and typically moves a centre by 0.1 eV, or by 0.3 for an early metal's d and 0.7 for a metal's p."}, "notes": ["Our DFT code projects the states on free atoms' orbitals, made orthogonal by Löwdin's method, and our own script averages over energy, so counts and shares are approximate.", "A shell's centre is the mean energy of the middle 80% of its filled states, over all its element's atoms, and its marks are the means around their 10% and 90% points. Its count includes its share of the bonds, so a formally empty shell has one too.", "Energies are from the Fermi level, and states are counted down to −17 eV. A shell may have gaps between its marks, so its centre is a mean and needn't be a level. Weight in a distant band can pull a mark far out, and the centre too.", "Densities of states are of both spins, and are converged to about 5%, except beside narrow peaks and in dips. Those at the Fermi level are averaged over about 0.1 eV, so beside a steep edge they take in its tail.", "The rest of the states lies in shells that aren't named, such as most elements' outer s, or in no orbital, as between the atoms. Most metals' empty p shells aren't projected on, so their neighbours' counts and shares take in part of that weight.", "The empty d shells of Ba and Sr are projected on for the shares, and not for the counts.", "The d shells of Ba and Sr are wide enough to take in part of the neighbours' states, so their weight at the Fermi level can be too high.", "These states are calculated without spin–orbit coupling, which would split Ba 5p."], "caution": "The crystal's structure or ground state is in some doubt; see the notes after the results.", "values": {"filled_shells": {"Ba 5p": {"electrons_per_atom": 6.0, "centre_eV": -14.29, "lower_mark_eV": -14.6, "upper_mark_eV": -14.0}, "Ga 4s": {"electrons_per_atom": 1.7, "centre_eV": -5.7, "lower_mark_eV": -6.3, "upper_mark_eV": -3.6}, "Ga 4p": {"electrons_per_atom": 3.0, "centre_eV": -1.1, "lower_mark_eV": -2.6, "upper_mark_eV": -0.3}}, "states_at_the_fermi_level_per_eV_per_atom": 0.65, "mean_states_per_eV_per_atom_in_ranges_from_the_fermi_level": {"−1.5 to 0 eV": 0.79, "−0.3 to 0 eV": 0.57, "0 to 0.3 eV": 0.66, "0 to 1.5 eV": 0.99}, "shares_at_the_fermi_level_percent": {"Ga 4p": 32, "Ba 5d": 31, "Sr 4d": 21, "Ga 4s": 2, "the rest": 13}, "states_at_the_fermi_level_per_eV_per_atom_of_its_element": {"Ba 5d": 0.61, "Sr 4d": 0.4, "Ga 4s": 0.043, "Ga 4p": 0.63}}, "structure": {"cell": {"a": 4.018, "c": 14.702}, "sites": [["Ba", "2a", 0, 0, 0], ["Sr", "2a", 0, 0, 0.2519], ["Ga", "2a", 0, 0, 0.6368]], "relaxed_in": "r²SCAN+rVV10", "starting_structure": "a calculated one from the Alexandria database"}, "ground_state": {"method": "r²SCAN+rVV10", "program": "our DFT code", "energy_above_hull_meV_per_atom": 37, "magnetic_order": "ferromagnetic", "kind_of_order_is_decided_in_this_method": false}, "notes_on_the_results": {"notes": ["Within 1.5 eV of the Fermi level the density of states, per eV and atom and averaged over about 0.1 eV, is highest (1.73) at +1.45 eV. Within 1.5 eV of the Fermi level it is lowest (0.54) at −0.20 eV.", "The remaining notes are on the crystal's structure and ground state.", "The magnetic order is undecided, since no order with opposed spins was tried. DFT often gives a metal weak moments that the real one lacks, so this one's may not be real."]}, "run_times": {"this_property": ["Our DFT code, r²SCAN+rVV10 single point with density of states, 2 runs (3 atoms, 9×9×9 k-mesh, 17×17×17 k-mesh for the density of states, spin-polarised): 39 to 47 s each on 16 vCPUs (AMD EPYC).", "Of these, the runs added for the analysis of the shells (methods run: r²SCAN+rVV10) used 10 vCPU-minutes.", "Of these, the runs added for the analysis of the Fermi level (methods run: r²SCAN+rVV10) used 13 vCPU-minutes.", "A calculation may also rest on runs that weren't added for it."]}}